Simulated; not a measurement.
{"formula": "Rb2K3NaCl6", "space_group": "C2/m", "property": "relaxed structure and formation energy", "method": {"name": "r²SCAN+rVV10", "program": "dft"}, "notes": ["A learned potential took the relaxation's first steps, and DFT finished it. No distortion of lower symmetry was looked for, except any that an order of spins or orbitals brings, so the crystal may be unstable against one.", "The hull is built from a list of measured and predicted phases of these elements, in the same method. Most of those were relaxed by a learned potential and then loosely by DFT, which in a few left the potential's cell as it was.", "A label such as K1 counts that element's sites, in the structure's order.", "The formation energy is relative to bcc Rb, bcc K, bcc Na and Cl₂ molecules.", "Our list of phases has no other structure of this formula, so none was compared.", "The gap of a halide in r²SCAN+rVV10 is typically 25 to 35% too narrow, by our tests."], "structure": {"cell": {"a": 7.686, "b": 13.288, "c": 7.611, "beta": 109.7}, "sites": [["Rb", "4g", 0, 0.1663, 0], ["K", "2c", 0, 0, 0.5], ["K", "4h", 0, 0.3302, 0.5], ["Na", "2b", 0, 0.5, 0], ["Cl", "4i", 0.2764, 0, 0.2457], ["Cl", "8j", 0.2386, 0.3449, 0.2501]], "relaxed_in": "r²SCAN+rVV10", "before_relaxation": {"source": "a calculated one from the Alexandria database", "space_group": "C2/m", "cell": {"a": 7.831, "b": 13.579, "c": 7.799, "beta": 109.62}, "sites": [["Rb", "4g", 0, 0.1671, 0], ["K", "2c", 0, 0, 0.5], ["K", "4h", 0, 0.3317, 0.5], ["Na", "2b", 0, 0.5, 0], ["Cl", "4i", 0.2758, 0, 0.2431], ["Cl", "8j", 0.2399, 0.3442, 0.2512]]}}, "values": {"formation_energy_eV_per_atom": -2.236, "energy_above_hull_meV_per_atom": 26, "cohesive_energy_eV_per_atom": 3.36, "band_gap_eV": 5.6, "gap_is_direct": true, "least_direct_gap_eV": 5.6, "density_g_per_cm3": 2.38, "volume_Å3_per_atom": 30.49, "magnetic_order": "none", "dimensions_of_bonding": 3, "is_polar": false, "nearest_neighbours_Å": {"Na–Cl": 2.94, "K–Cl": 3.05, "Rb–Cl": 3.2}, "neighbours": {"Rb": "6 Cl at 3.20 Å [RbCl₆ octahedron, angles 84 to 93°]", "K1": "6 Cl (4 at 3.05 and 2 at 3.32 Å) [KCl₆ octahedron, angles 85 to 95°]", "K2": "6 Cl (2 at 3.06, 2 at 3.09 and 2 at 3.24 Å) [KCl₆ octahedron, angles 84 to 94°]", "Na": "6 Cl (2 at 2.94 and 4 at 2.98 Å) [NaCl₆ octahedron]", "Cl1": "1 Na at 2.94 Å, 3 K (2 at 3.09 and 1 at 3.32 Å) and 2 Rb at 3.20 Å", "Cl2": "1 Na at 2.98 Å, 3 K (1 at 3.05, 1 at 3.06 and 1 at 3.24 Å) and 2 Rb at 3.20 Å"}, "lowest_mixture_of_other_formulas": [{"formula": "KCl", "space_group": "Fm-3m", "share_of_atoms": 0.5, "formation_energy_eV_per_atom": -2.288, "structure_is_from": "the Materials Project"}, {"formula": "RbCl", "space_group": "Pm-3m", "share_of_atoms": 0.333, "formation_energy_eV_per_atom": -2.282, "structure_is_from": "the Materials Project"}, {"formula": "NaCl", "space_group": "Fm-3m", "share_of_atoms": 0.167, "formation_energy_eV_per_atom": -2.147, "structure_is_from": "the Materials Project"}], "energy_above_that_mixture_meV_per_atom": 26}, "notes_on_the_results": {"notes": ["The RbCl in the mixture lies 5 meV per atom below its usual form, which is in space group Fm-3m (COD 9009736).", "No moments survive from a start with parallel spins.", "The band gap is direct, at Γ."], "on_the_method": {"known_error": "On compounds with a large volume per atom in our tests, it missed measured formation enthalpies by 0.06 eV per atom and volumes by 1.7% on average. Its competing phases and elements may have used any of our builds. Put on one zero, their energies agreed within 0.13 meV per atom in nine of ten, but about one magnetic run in fifty ended in another state."}}, "run_times": {"relaxation_and_ground_state": ["The learned potential PET-MAD, first guess at the structure, which DFT may not use (12 atoms): 17 s on 4 vCPUs (AMD EPYC).", "r²SCAN+rVV10 single point (12 atoms, 3×3×3 k-mesh, spin-polarised): 23 s on 4 vCPUs (Intel Xeon).", "r²SCAN+rVV10 single point (12 atoms, 5×5×5 k-mesh): 8 s on 16 vCPUs (Intel Xeon).", "r²SCAN+rVV10 relaxation (12 atoms, 3×3×3 k-mesh, 4 steps): 11 s on 16 vCPUs (Intel Xeon).", "r²SCAN+rVV10 single point with band energies (12 atoms, 3×3×3 k-mesh, bands at 72 k-points): 10 s on 16 vCPUs (Intel Xeon).", "r²SCAN+rVV10 single point with band energies (12 atoms, 3×3×3 k-mesh, bands at 5 k-points): 18 s on 4 vCPUs (Intel Xeon).", "Together these used 12 vCPU-minutes."]}}